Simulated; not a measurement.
{"formula": "CuSbSe2", "space_group": "Pnma", "property": "point defect", "of": {"defect": "Se on Sb's site"}, "method": {"name": "r²SCAN+rVV10 supercell at one k-point, searched from several starting structures in PBEsol, corrected for its size, and set against HSE06's band edges", "program": "VASP 6.6.1, with our DFT code for the band edges and the permittivity, and pydefect 0.10.1 for the correction", "known_error": "This sort of defect wasn't checked systematically, but donors' levels deeper than 0.1 eV were 0.4 eV from measured ones on average, and anion vacancies' 0.6 eV; formation energies were 0.5 eV off for Schottky and Frenkel pairs, nearly all in halides, and a like calculation of neutral oxygen vacancies was 0.8 eV off."}, "notes": ["Charges from +1 to −1 were calculated, in a supercell of 64 atoms whose images lie 10.2 Å apart. There, at one mean-value k-point, away from Γ, VASP relaxed twelve defect structures with PBEsol, and then, with r²SCAN+rVV10, the best at each charge that the defect held. A relaxation stops, often at its first step in the second functional, once it is predicted to gain under 4 meV more in the first or 8 meV in the second, and that gain is counted. One that runs out of steps may have up to 50 meV left. The size correction (after Kumagai and Oba) uses a static permittivity of 16 to 55 by axis.", "Only the nearest neighbours are listed, so longer bonds may be left out.", "The remaining notes are on the crystal's structure and ground state.", "r²SCAN+rVV10 puts Cu's and Ag's filled d levels too high, so such a compound's gap is typically 0.6 to 1.1 eV too narrow, and can close."], "caution": "Some of these results are doubtful; see the notes after them.", "values": {"host_band_gap_eV": 1.21, "stable_charges": null, "transition_levels": [{"charges": "0/-1", "above_valence_band_eV": null, "below_conduction_band_eV": null}], "formation_energy_with_fermi_level_at_valence_band_top_eV": {"0": null, "-1": 1.92}, "formation_energy_with_fermi_level_in_mid_gap_eV": 1.32, "growth_for_these_energies": {"favours_the_defect": "most", "chemical_potentials_from_elements_at_0_K_eV": {"Se": -0.25, "Sb": -0.34}, "in_equilibrium_with": ["solid Cu₃Se₂ from the Materials Project", "solid Sb₂Se₃ from the Materials Project"]}, "opposite_growth": {"chemical_potentials_from_elements_at_0_K_eV": {"Se": -0.49, "Sb": 0.0}, "in_equilibrium_with": ["elemental Cu", "elemental Sb"], "adds_to_formation_energy_eV": 0.58}, "unpaired_electrons": {"0": 1, "-1": 0}}, "structure": {"cell": {"a": 6.347, "b": 3.969, "c": 14.923}, "sites": [["Cu", "4c", 0.2462, 0.25, 0.1716], ["Sb", "4c", 0.2749, 0.25, 0.9404], ["Se", "4c", 0.1213, 0.25, 0.3236], ["Se", "4c", 0.3756, 0.25, 0.5972]], "relaxed_in": "r²SCAN+rVV10", "starting_structure": "a calculated one from the Materials Project"}, "ground_state": {"method": "r²SCAN+rVV10", "program": "our DFT code", "energy_above_hull_meV_per_atom": 0, "magnetic_order": "none"}, "notes_on_the_results": {"notes": ["Aligned by the mean electrostatic potential, HSE06's valence-band top lies 0.41 eV below r²SCAN+rVV10's, and its conduction-band bottom 0.09 eV above r²SCAN+rVV10's, whose gap is 0.70 eV with the supercell's settings. These values leave out spin–orbit coupling, which narrows the ground state's gap by 0.04 eV. Unless it is said below, a deep level stays put while those edges move, so its depth changes by that edge's shift.", "It isn't clear whether one of its orbitals shifts with a band edge from r²SCAN to HSE06, which leaves its donor level (between 0.74 and 1.17 eV below the conduction-band bottom) and its acceptor level (between 0.07 and 0.49 eV above the valence-band top) unsettled.", "At a charge of +1, it has 3 Se at 2.44 to 2.54 Å, where Sb had 3 Se at 2.60 to 2.72 Å, and lies 0.4 Å off the site. At a charge of −1, it has 3 Se at 2.48 to 2.65 Å, where Sb had 3 Se at 2.60 to 2.72 Å, and lies 1.1 Å off the site.", "At a charge of 0 the defect can capture a hole from the valence-band top, which frees 0.87 eV. Its luminescence isn't settled, since its level (+1/0) turns on whether one of its orbitals moves with a band edge, which is in doubt, so these numbers are only for information. The atoms then move, by 4.8 amu^½ Å in mass-weighted distance, and give 0.11 eV to phonons, so the emission peaks at 0.76 eV. By the forces that set off that motion, the phonons' mean energy is 9 meV, and so the Huang–Rhys factor is 11. That makes the band 0.07 eV wide at half its height in the cold, and 0.18 eV at 300 K. The two states' parabolas cross 1.4 eV up, which is the classical barrier to capture without light. Any error in HSE06's gap passes into these energies. This capture is at the level (+1/0), 0.87 eV above the valence-band top and 0.34 eV below the conduction-band bottom. That isn't among the levels above, since the state at a charge of 0 misses being stable by 0.40 eV where it comes nearest. In that state, with one unpaired electron and 38% of the atoms' spin on three Se, it has 3 Se at 2.48 to 2.60 Å, where Sb had 3 Se at 2.60 to 2.72 Å, and lies 0.8 Å off the site.", "Not every starting structure settled in the search for a distortion that traps a hole at a charge of −1, so a lower state at a charge of 0 may have been missed.", "The charge 0 misses being stable by 0.40 eV. But its hole is taken to move with the valence-band top from r²SCAN to HSE06, which adds 0.41 eV, while those at +1 aren't, in much the same structure. So it may be stable, and its energy and levels aren't settled. Whether a charge more positive than 0 is stable isn't known, since that turns on an energy that this method can't give.", "These numbers aren't settled, and are only for information. The charges that came out stable are +1 and −1. With the Fermi level at the valence-band top, the formation energy came out at 0.98 eV at a charge of +1 and 1.85 eV at 0. Counted from the valence-band top, the runs put the level (+1/−1) at 0.47 eV."]}, "run_times": {"this_property": ["Our DFT code, r²SCAN single point, 2 runs (16 atoms): 11 s (24 k-points) and 31 s (112 k-points) on 4 vCPUs (AMD EPYC).", "Our DFT code, r²SCAN single point with band energies, 3 runs (16 atoms, 72 k-points): from 9 s (bands at 32 k-points) to 17 s (bands at 95 k-points) on 16 vCPUs (AMD EPYC), summing to 36 s.", "Our DFT code, r²SCAN single point with band energies, 2 runs (16 atoms): 22 s (72 k-points, bands at 6 k-points) and 24 s (64 k-points, bands at 4 k-points) on 4 vCPUs (AMD EPYC).", "Our DFT code, HSE06 single point with band energies (16 atoms, 64 k-points, bands at 3 k-points): 3.3 min on 32 vCPUs (AMD EPYC).", "Our DFT code, HSE06 single point (16 atoms, 64 k-points): 2.2 min on 32 vCPUs (AMD EPYC).", "Our DFT code, r²SCAN DFPT Γ-point phonons, permittivity and Born charges with their ground state (16 atoms, 72 k-points, 200-point k-mesh for the density and further k-points of its own for the field's response): 6.0 min on 16 vCPUs (AMD EPYC).", "pydefect, finite-size charge corrections, 13 runs: 2 to 3 s each on 4 vCPUs (AMD EPYC), summing to 37 s.", "Its runs, timed or not, include those on the perfect crystal, and any on an element, but not those behind its hull of competing phases."]}}